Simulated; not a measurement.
{"formula": "Ag2CdSiO4", "space_group": "I-4", "property": "spin–orbit splittings at the band edges", "method": {"name": "r²SCAN with spin–orbit coupling", "program": "dft", "known_error": "In our tests on 11 semiconductors with no atom heavier than tellurium, r²SCAN's split-off energies were typically 5% under the measured ones (in Carrier and Wei, arXiv:cond-mat/0403409), while its gaps are usually too narrow, and its spin splittings have had only one test against measurement (Sakano et al., arXiv:1205.3005)."}, "notes": ["The bands, and so the gap, were made self-consistent with spin–orbit coupling, with no atom moved.", "Coordinates of k are in the reciprocal axes of the conventional cell.", "The remaining notes are on the crystal's structure and ground state.", "r²SCAN puts Cu's and Ag's filled d levels too high, so such a compound's gap is typically 0.8 to 1.5 eV too narrow, and can close."], "caution": "Some of these results are doubtful; see the notes after them.", "values": {"r²SCAN_gap_without_the_coupling_eV": 0.25, "r²SCAN_gap_with_the_coupling_eV": 0.24, "valence_top_at": "zone-boundary point k = (0, 0, 1)", "conduction_bottom_at": "Γ", "valence_spin_splitting_meV": 0, "valence_spin_splitting_coefficient_α_eV_Å": "under 0.05", "conduction_spin_splitting_meV": 0, "conduction_spin_splitting_coefficient_α_eV_Å": 0.06}, "structure": {"cell": {"a": 5.837, "c": 6.243}, "sites": [["Ag", "2a", 0, 0, 0], ["Ag", "2c", 0, 0.5, 0.25], ["Cd", "2b", 0, 0, 0.5], ["Si", "2d", 0, 0.5, 0.75], ["O", "8g", 0.1512, 0.3277, 0.5978]], "relaxed_in": "r²SCAN", "starting_structure": "a calculated one from the Alexandria database"}, "ground_state": {"method": "r²SCAN", "program": "dft", "energy_above_hull_meV_per_atom": 73, "magnetic_order": "none"}, "notes_on_the_results": {"notes": ["r²SCAN's gap with the coupling, 0.24 eV, is well under HSE06's with spin–orbit coupling, 1.23, which can make the spin splittings many times too large.", "Without the coupling, neither edge is a threefold level that lies clear of the other bands, so no split-off energy is given.", "Spins at the valence edge: the band's two branches lie within 1 meV of each other. Near the zone-boundary point k = (0, 0, 1) they have no splitting that is linear in k, or one with a coefficient under 0.05 eV Å.", "Spins at the conduction edge: the band's two branches lie within 1 meV of each other. Near Γ they part by 2αk, with a linear coefficient α of 0.06 eV Å across [0 0 1] and next to nothing along it. The spins turn the opposite way to k as k goes round the point, in Dresselhaus's pattern. Their component along any one axis makes up at most 50% of their squared length, with each direction of k weighted by its splitting squared. By the same measure, Rashba's pattern makes up 0%."]}, "run_times": {"this_property": ["r²SCAN+SOC single point with band energies (8 atoms, 192 k-points, with a search for the band edges over many further k-points): 15 s on 16 vCPUs (AMD EPYC)."]}}